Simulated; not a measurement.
{"formula": "KUO2(NO3)3", "space_group": "C2/c", "property": "electric field gradients and quadrupole couplings", "method": {"name": "r²SCAN", "program": "dft", "known_error": "In our tests on 74 crystals, 83 quadrupole couplings of various elements lay typically 10% from the measured ones, and within 25% four times in five, though small ones can be far off."}, "notes": ["The gradients are for atoms at rest. Vzz is the tensor's principal value of largest size. A coupling is the size of eQVzz/h, for the isotope's tabulated quadrupole moment Q (Stone, IAEA, INDC(NDS)-0833, 2021). A site's number counts its element's sites in the structure's order. The gradients are calculated with harder PAW data than usual, which can change the gradients at elements other than U by about a tenth.", "Spin–orbit coupling is left out, which can move the gradients at and beside U. In our tests it moved some heavy elements' by next to nothing, and Bi's in Bi₂Se₃ by over half.", "The remaining notes are on the crystal's structure and ground state.", "Where empty 5f levels set the gap, that in r²SCAN can be far narrower than a hybrid functional's, and we haven't tested it against measurement.", "With spin–orbit coupling a gap in r²SCAN is usually too narrow, so it needn't be nearer the real one than the gap without."], "caution": "Some of these results are doubtful; see the notes after them.", "values": {"sites": {"K": {"Vzz_1e21_V_per_m2": -1.95, "asymmetry": 0.35, "isotope": "39K", "quadrupole_coupling_size_MHz": 2.85, "highest_NQR_line_MHz": 1.45}, "U": {"Vzz_1e21_V_per_m2": 105, "asymmetry": 0.04, "Vzz_axis": "towards a neighbouring O"}, "N1": {"Vzz_1e21_V_per_m2": 0.74, "asymmetry": 0.0, "isotope": "14N", "quadrupole_coupling_size_MHz": 0.367, "highest_NQR_line_MHz": 0.276}, "N2": {"Vzz_1e21_V_per_m2": 0.77, "asymmetry": 0.05, "isotope": "14N", "quadrupole_coupling_size_MHz": 0.382, "highest_NQR_line_MHz": 0.291}, "O1": {"Vzz_1e21_V_per_m2": -20.4, "asymmetry": 0.85, "isotope": "17O", "quadrupole_coupling_size_MHz": 12.6, "highest_NQR_line_MHz": 3.43}, "O2": {"Vzz_1e21_V_per_m2": 20.7, "asymmetry": 0.47, "isotope": "17O", "quadrupole_coupling_size_MHz": 12.8, "highest_NQR_line_MHz": 3.69}, "O3": {"Vzz_1e21_V_per_m2": 20.8, "asymmetry": 0.48, "isotope": "17O", "quadrupole_coupling_size_MHz": 12.9, "highest_NQR_line_MHz": 3.7}, "O4": {"Vzz_1e21_V_per_m2": 0.39, "asymmetry": 0.2, "isotope": "17O", "quadrupole_coupling_size_MHz": 0.241, "highest_NQR_line_MHz": 0.072}, "O5": {"Vzz_1e21_V_per_m2": 20.9, "asymmetry": 0.48, "isotope": "17O", "quadrupole_coupling_size_MHz": 12.9, "highest_NQR_line_MHz": 3.72}, "O6": {"Vzz_1e21_V_per_m2": -20.3, "asymmetry": 0.85, "isotope": "17O", "quadrupole_coupling_size_MHz": 12.6, "highest_NQR_line_MHz": 3.41}}}, "structure": {"cell": {"a": 13.427, "b": 9.836, "c": 7.776, "beta": 115.69}, "sites": [["K", "4c", 0.25, 0.25, 0], ["U", "4e", 0, 0.2299, 0.25], ["N", "4e", 0, 0.5244, 0.25], ["N", "8f", 0.164, 0.0768, 0.5698], ["O", "4e", 0, 0.6474, 0.25], ["O", "8f", 0.0682, 0.455, 0.3902], ["O", "8f", 0.0971, 0.019, 0.4162], ["O", "8f", 0.0981, 0.2313, 0.1552], ["O", "8f", 0.1484, 0.2041, 0.5799], ["O", "8f", 0.2372, 0.0158, 0.6972]], "relaxed_in": "r²SCAN", "starting_structure": "a calculated one from the Materials Project"}, "ground_state": {"method": "r²SCAN", "program": "dft", "energy_above_hull_meV_per_atom": 0, "magnetic_order": "none"}, "notes_on_the_results": {"notes": ["Where the asymmetry is near 1, Vzz's sign and axis say little."]}, "run_times": {"this_property": ["r²SCAN single point with electric field gradients (32 atoms, 80 k-points, 800 eV cutoff): 69 s on 16 vCPUs (AMD EPYC)."]}}